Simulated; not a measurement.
{"formula": "CrMnIrGa", "space_group": "F-43m", "property": "magnetic moments under pressure", "method": {"name": "r²SCAN, from cells of slightly less and more volume with the shape and atoms relaxed, at 0 K", "program": "dft", "known_error": "In our tests of r²SCAN on three strongly magnetic metals, the net moment's fall with pressure was within 12% of the measured one in two of them, but three times too small in YFe₂, and in 29 crystals whose d ln m/d ln V was 1 or more, another meta-GGA found no magnetic order in half, and typically differed by a factor of two in the rest."}, "notes": ["r²SCAN can give V, Cr or Mn moments that are too large, or that the real metal lacks, and may then make it far too soft. In one test, on ten metals in which a third or more of the atoms were of those elements and had at least 1 μB, three bulk moduli were 24 to 43% below the measured ones, and the rest within 18%.", "The values leave out spin–orbit coupling.", "The remaining notes are on the crystal's structure and ground state.", "r²SCAN can give a metal moments that are too large, or that the real one lacks, and can choose the wrong order."], "values": {"log_moment_slope_with_log_volume": 0.92, "hydrostatic_bulk_modulus_GPa": 166}, "structure": {"cell": {"a": 6.043}, "sites": [["Cr", "4a", 0, 0, 0], ["Mn", "4c", 0.25, 0.25, 0.25], ["Ir", "4b", 0.5, 0.5, 0.5], ["Ga", "4d", 0.75, 0.75, 0.75]], "relaxed_in": "r²SCAN", "starting_structure": "a calculated one from the Open Quantum Materials Database"}, "ground_state": {"method": "r²SCAN", "program": "dft", "energy_above_hull_meV_per_atom": 0, "magnetic_order": "ferrimagnetic"}, "notes_on_the_results": {"notes": ["With 2% less and more volume (steps of 0.02 in ln V), and the shape and atoms relaxed, in the same magnetic order, the pressure changes by +3.48 and −3.15 GPa, which is a bulk modulus of 166 GPa.", "The integral of the spin density's size, which is 1.87 μB per atom, changes by −1.86% when squeezed and by +1.82% when stretched, so d ln m/d ln V is 0.92. The net moment changes by +0.001 and −0.001 μB per formula unit."]}, "run_times": {"this_property": ["r²SCAN relaxation in a fixed cell, 3 runs (4 atoms, 16×16×16 k-mesh, spin-polarised, 1 step): 8 to 13 s each on 16 vCPUs (AMD EPYC), summing to 32 s."]}}